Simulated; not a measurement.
{"formula": "Mn2FeAl", "space_group": "Pmmm", "property": "surface energy and work function", "of": {"face": "(1 1 1)", "terminations": ["Mn2FeAl, with Mn2FeAl at 2.17 Å beneath it as cut", "Mn2FeAl, with Mn2FeAl at 2.17 Å beneath it as cut"]}, "method": {"name": "r²SCAN on a slab", "program": "dft", "known_error": "In our r²SCAN tests on four faces of Fe and Ni, work functions were 0.25 to 1.0 eV too low, and Fe's mean surface energy matched measurement; other magnets' are untested."}, "notes": ["The slab was started in the crystal's magnetic order, and no other was tried at the face.", "The surface stress is rough: in our test on one face of a metal, it went from 0.8 to 1.9 N/m with the mesh and the thickness.", "The moments are sizes, for each element's outermost atoms, however deep those lie. Each is within a sphere whose radius is about 0.4 of its atom's shortest bond, so a change in that bond at the face changes the value by that alone.", "The cut breaks 16.3 Mn–Al (2.63 to 2.67 Å), 16.3 Mn–Fe (2.62 to 2.68 Å), 8.2 Fe–Al (2.61 to 2.79 Å) and 8.2 Mn–Mn (2.66 to 2.74 Å) bonds per nm², for the two new faces together.", "The slab's two sides end in the same planes, but their atoms may lie differently, so its energy and stress are their means, and any pair of numbers has one for each.", "The slab is bare and stoichiometric. A learned potential (PET-OMat) chose its cut and starting positions, from which r²SCAN relaxed it, with its middle held. A reconstruction may have been missed, and no other thickness was tried.", "The remaining notes are on the crystal's structure and ground state.", "r²SCAN puts the magnetic metals Cr, Fe and Co too low in energy beside many of their compounds, so one that has been made can seem unstable, most of all where that element is among its competing phases.", "r²SCAN can give a metal moments that are too large, or that the real one lacks, and can choose the wrong order.", "r²SCAN's large moments on Mn made several metals' volumes over 5% too large in our tests."], "caution": "The crystal's structure or ground state is in some doubt; see the notes after the results.", "structure": {"cell": {"a": 3.786, "b": 3.852, "c": 3.643}, "sites": [["Mn", "1a", 0, 0, 0], ["Mn", "1f", 0.5, 0.5, 0], ["Fe", "1d", 0.5, 0, 0.5], ["Al", "1g", 0, 0.5, 0.5]], "relaxed_in": "r²SCAN", "starting_structure": "a calculated one from the Alexandria database", "slab": {"atoms": 40, "thickness_A": 10.8, "surface_cell": {"a": 5.25, "b": 9.32, "gamma": 91.2}}}, "values": {"mean_surface_energy_J_per_m2": 1.87, "work_function_eV": [4.52, 4.53], "mean_tensile_surface_stress_averaged_over_directions_N_per_m": 0.6, "outer_atoms_move_out_from_slab_middle_A": [{"Al": 0.09, "Mn": 0.03, "Fe": -0.07}, {"Al": 0.06, "Mn": {"least": -0.01, "greatest": 0.1}, "Fe": -0.09}], "moment_within_spheres_of_topmost_atoms_μB": [{"Mn": 3.73, "Fe": 2.77}, {"Mn": 3.72, "Fe": 2.77}], "their_moment_within_spheres_in_the_crystal_μB": [{"Mn": 3.35, "Fe": 2.63}, {"Mn": 3.35, "Fe": 2.63}]}, "ground_state": {"method": "r²SCAN", "program": "dft", "energy_above_hull_meV_per_atom": 29, "magnetic_order": "antiferromagnetic"}, "notes_on_the_results": {"notes": ["The remaining notes are on the crystal's structure and ground state.", "The crystal's relaxation moved far from the starting structure.", "The crystal's structure is within 0.1 Å of space group P4/mmm.", "In its magnetic order, a distortion shifts atoms by up to 0.07 Å, which is averaged out in the structure that is given."]}, "run_times": {"this_property": ["The learned potential PET-OMat, first guess at the structure, which DFT may not use (8 atoms): 7 s on 4 vCPUs (AMD EPYC).", "The learned potential PET-OMat, screening and relaxations of candidate slabs, 3 runs (at most 96 atoms): from 35 s (1 face) to 2.5 min (12 faces) on 16 vCPUs (AMD EPYC), summing to 3.9 min.", "r²SCAN relaxation in a fixed cell, 3 runs (spin-polarised, cell with vacuum): from 64 s (16 atoms, 100 k-points, 4 steps) to 3.9 min (40 atoms, 28 k-points, 6 steps) on 16 vCPUs (Intel Xeon), summing to 6.3 min.", "r²SCAN single point, 6 runs (spin-polarised): from 34 s (8 atoms, 2,025 k-points) to 3.4 min (40 atoms, 66 k-points, cell with vacuum) on 16 vCPUs (Intel Xeon), summing to 8.3 min.", "Together these used 4.9 vCPU-hours.", "These runs were for 3 cuts of its faces together."]}}